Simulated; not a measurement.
{"title": "The resistivity that dilute Cu adds to RhAl", "method": "Plane-wave PAW DFT in our DFT code, at 570 eV with a Fermi–Dirac smearing of 0.1 eV. In a small cell of 64 sites, r²SCAN relaxed each defect from one or more shaken starts with no symmetry, and the lowest end was searched for lower electronic and magnetic states in each functional but LAK, which is run without spin, and only where r²SCAN finds no moment. A moment that gains under 0.01 eV is dropped. That form, and up to two within 0.2 eV of it, were then relaxed with their symmetry held in a large cell of 216 sites at the crystal's own lattice, which chose between them. The resistivity is that of a lone defect in the infinite metal, to all orders in the large cell's self-consistent potential (on 4×4×4 k-points), and is averaged over its equivalent sites and orientations. One at.% is one defect for each 100 of the crystal's atoms. PBEsol, RPBE and LAK take the same structure, scaled to their own volume of the crystal. It's the cold, dilute limit, with no phonons, clusters or Kondo effect, and with no spin–orbit coupling unless that is named.", "our tests": "In our r²SCAN tests on about ten symmetric defects in six good metals, a denser mesh or a smearing of 0.04 eV changed the resistivity by at most 2%, and a cell of half the size by at most 4% (or 5% for one very weak scatterer). On 28 impurities' places, about twice as many fresh starts of the same kinds found nothing lower by more than about 0.01 eV, but other kinds of start often did. The functionals' spread is no bound on the error. Where H, B, C, N, O, F, P, S, Cl or Ar stands for a host atom, it was also searched from farther off that site. That found a lower form or pair at about one site in five, as their records say. Other guests had that search only in a few roomy hosts. About 600 of the searched sites also had a wider search in VASP, which led to a still lower form or pair at about 4% of them, so some of the rest probably have one too.", "lab check": "This method passed its lab check on elemental metals. The main method differed from the measured residual resistivities of 67 solutes and vacancies, in 12 elemental metals, by 30% on average, where our limit for passing is 35%. The 6 vacancies were off by a factor of 1.6 on average (5 too high), and the 12 solutes in cobalt by a factor of 1.6 on average (11 too low). The worst was a magnetic solute, too low by a factor of 4.9 in r²SCAN, but within a quarter in three other functionals. The main method differed from 6 less certain values, among them Ru's only two, by a factor of 2.3 on average. We found no measurement for Rh, Ir or a compound.", "host": {"formula": "RhAl", "structure": "CsCl type", "space group": "Pm-3m (221)", "a, b and c in r²SCAN, Å": [2.979, 2.979, 2.979]}, "defects": [{"defect": "Cu on the Rh site", "the added resistivity in the dilute limit, in µΩ·cm per at.%, as a mean over directions": {"r²SCAN": 7.36, "PBEsol": 7.49, "RPBE": 7.27, "LAK": 6.89}, "the methods' range, as % of their mean": 8, "that resistivity from the small cell, in r²SCAN": {"relaxed": 7.34, "with the host's atoms left on their sites": 7.01}, "the relaxed defect, in r²SCAN": {"nearest atoms' distances from it, Å (and those of their sites in the perfect crystal)": ["8 Al at 2.57 (2.58)", "6 Rh at 2.98 (2.98)"], "largest move of a host atom, Å": 0.01, "swelling of the crystal at a fixed number of sites, Å³, from the stress": -0.1, "Bader charge, e": -0.89, "host atoms' median Bader charges, e": {"Rh": -2.14, "Al": 2.14}}, "search": {"starts": 1}}, {"defect": "Cu on the Al site", "the added resistivity in the dilute limit, in µΩ·cm per at.%, as a mean over directions": {"r²SCAN": 3.59, "PBEsol": 3.53, "RPBE": 3.42, "LAK": 3.71}, "the methods' range, as % of their mean": 8, "that resistivity from the small cell, in r²SCAN": {"relaxed": 4.54, "with the host's atoms left on their sites": 6.77}, "the relaxed defect, in r²SCAN": {"nearest atoms' distances from it, Å (and those of their sites in the perfect crystal)": ["8 Rh at 2.61 (2.58)", "6 Al at 2.94 (2.98)"], "largest move of a host atom, Å": 0.04, "swelling of the crystal at a fixed number of sites, Å³, from the stress": -1.8, "Bader charge, e": 0.14, "host atoms' median Bader charges, e": {"Rh": -2.14, "Al": 2.14}}, "search": {"starts": 1}, "doubts": ["Some of these results are doubtful; see the notes after them."], "notes_on_the_results": {"doubts": ["The small cell's value is 26% higher, so the large one's may not have converged."]}}], "where it sits": {"about": "Each place's energy over the lowest one's, in eV, with any host atom that it replaces returned to the crystal. Vibrations are left out, and this doesn't say how much dissolves. The energies depend on the host's chemical potentials, and are given at the two outer bounds, where one of its own point defects costs nothing. A compound that forms a second phase first can stop an eV or more short of either. A functional is left out if those defects lack it, or if in it they would form by themselves. A place that is lowest at both bounds is lowest at any composition, and otherwise these don't settle it. From the small cell to the large one, the difference between the host's two chemical potentials moves in r²SCAN by about 0.4 eV at the bound that is rich in Rh and 0.4 eV at the bound that is rich in Al, so these energies may not have converged.", "at the bound that is rich in Rh": {"on the Rh site": {"r²SCAN": 2.51, "PBEsol": 2.76, "RPBE": 2.27}, "on the Al site": {"r²SCAN": 0.0, "PBEsol": 0.0, "RPBE": 0.0}}, "at the bound that is rich in Al": {"on the Rh site": {"r²SCAN": 0.0, "PBEsol": 0.0, "RPBE": 0.0}}, "halfway between those": {"on the Rh site": {"r²SCAN": 0.87, "PBEsol": 0.92}, "on the Al site": {"r²SCAN": 0.0, "PBEsol": 0.0, "RPBE": 0.0}}}, "series": ["The resistivity of Cu in place of an atom in conductors for wiring", "The resistivity of foreign atoms on the Rh site of RhAl", "The resistivity of foreign atoms on the Al site of RhAl"], "structures, in r²SCAN": {"crystal": {"primitive vectors, Å": [[2.979, 0.0, 0.0], [0.0, 2.979, 0.0], [0.0, 0.0, 2.979]], "atoms, Å": ["Rh 0 0 0", "Al 1.4895 1.4895 1.4895"], "supercell, in primitive vectors": [[3, 3, 3], [-3, 3, -3], [-3, 3, 3]]}, "Cu on the Rh site": {"place in the crystal, Å": [0.0, 0.0, 0.0], "nearest atoms, from there": ["Cu 0 0 0", "Al 1.483 1.483 -1.483", "Al -1.483 -1.483 1.483", "Al 1.483 1.483 1.483", "Al 1.483 -1.483 1.483", "Al 1.483 -1.483 -1.483", "Al -1.483 -1.483 -1.483", "Al -1.483 1.483 -1.483", "Al -1.483 1.483 1.483", "Rh 0 0 2.982", "Rh 0 0 -2.982", "Rh 2.982 0 0", "Rh 0 2.982 0", "Rh 0 -2.982 0", "Rh -2.982 0 0", "Rh 2.976 -2.976 0", "Rh 0 2.976 -2.976", "Rh 2.976 0 2.976", "Rh 2.976 0 -2.976", "Rh 2.976 2.976 0", "Rh -2.976 2.976 0", "Rh -2.976 -2.976 0", "Rh -2.976 0 2.976", "Rh 0 2.976 2.976", "Rh 0 -2.976 2.976", "Rh 0 -2.976 -2.976", "Rh -2.976 0 -2.976"]}, "Cu on the Al site": {"place in the crystal, Å": [1.489, 1.489, 1.489], "nearest atoms, from there": ["Cu 0 0 0", "Rh -1.507 -1.507 1.507", "Rh 1.507 -1.507 1.507", "Rh 1.507 -1.507 -1.507", "Rh 1.507 1.507 -1.507", "Rh -1.507 -1.507 -1.507", "Rh -1.507 1.507 -1.507", "Rh -1.507 1.507 1.507", "Rh 1.507 1.507 1.507", "Al 0 0 2.937", "Al 0 0 -2.937", "Al 2.937 0 0", "Al 0 2.937 0", "Al 0 -2.937 0", "Al -2.937 0 0", "Al 2.976 -2.976 0", "Al 0 2.976 -2.976", "Al 2.976 0 2.976", "Al 2.976 0 -2.976", "Al 2.976 2.976 0", "Al -2.976 2.976 0", "Al -2.976 -2.976 0", "Al -2.976 0 2.976", "Al 0 2.976 2.976", "Al 0 -2.976 2.976", "Al 0 -2.976 -2.976", "Al -2.976 0 -2.976"]}}, "run_times": ["r²SCAN relaxation of the perfect crystal in our DFT code (2 atoms): 7 s on 8 vCPUs (AMD EPYC).", "r²SCAN relaxations from several starts, without symmetry, in our DFT code, 2 runs (64 atoms): 410 to 1,044 s each on 16 vCPUs (Intel Xeon).", "r²SCAN search for lower electronic states in our DFT code, 2 runs (64 atoms): 487 to 1,001 s each on 16 vCPUs (Intel Xeon).", "PBEsol stresses of the perfect crystal, for its volume, in our DFT code (2 atoms): 11 s on 8 vCPUs (AMD EPYC).", "PBEsol search for lower electronic states in our DFT code, 2 runs (64 atoms): 138 to 154 s each on 16 vCPUs (AMD EPYC 9755, Intel Xeon 6975P-C).", "RPBE stresses of the perfect crystal, for its volume, in our DFT code (2 atoms): 11 s on 8 vCPUs (AMD EPYC).", "RPBE search for lower electronic states in our DFT code, 2 runs (64 atoms): 95 to 107 s each on 16 vCPUs (AMD EPYC, Intel Xeon 6975P-C).", "r²SCAN relaxation in our DFT code, 2 runs (216 atoms): 61 to 93 s each on 16 vCPUs (AMD EPYC).", "r²SCAN residual resistivity in our DFT code, 6 runs (64 to 216 atoms): 44 to 279 s each on 16 vCPUs (AMD EPYC, Intel Xeon 6975P-C).", "PBEsol residual resistivity in our DFT code, 2 runs (216 atoms): 182 to 236 s each on 16 vCPUs (AMD EPYC, Intel Xeon).", "RPBE residual resistivity in our DFT code, 2 runs (216 atoms): 290 to 1,017 s each on 16 vCPUs (Intel Xeon, Intel Xeon 6975P-C).", "LAK stresses of the perfect crystal, for its volume, in our DFT code (2 atoms): 11 s on 8 vCPUs (AMD EPYC).", "LAK residual resistivity in our DFT code, 2 runs (216 atoms): 666 to 1,240 s each on 16 vCPUs (Intel Xeon, Intel Xeon Platinum 8488C).", "r²SCAN single point on the perfect supercell in our DFT code, 2 runs (64 to 216 atoms): 6 to 29 s each on 16 vCPUs (AMD EPYC).", "PBEsol single point on the perfect supercell in our DFT code (216 atoms): 36 s on 16 vCPUs (AMD EPYC).", "RPBE single point on the perfect supercell in our DFT code (216 atoms): 29 s on 16 vCPUs (AMD EPYC).", "r²SCAN stresses of the perfect crystal, for its volume, in our DFT code (2 atoms): 8 s on 8 vCPUs (AMD EPYC)."]}